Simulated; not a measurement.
{"formula": "Rb2ReBr5Cl", "space_group": "I4mm", "property": "relaxed structure and formation energy", "method": {"name": "r²SCAN+rVV10", "program": "dft"}, "notes": ["A learned potential took the relaxation's first steps, and DFT finished it. No distortion of lower symmetry was looked for, except any that an order of spins or orbitals brings, so the crystal may be unstable against one.", "The values with spin–orbit coupling rest on a further run, with no atom moved and the spins started along c. All the others leave it out.", "The hull is built from a list of measured and predicted phases of these elements, in the same method. Most of those were relaxed by a learned potential and then loosely by DFT, which in a few left the potential's cell as it was.", "In our tests the cohesive energies of 22 transition metals missed by 0.4 eV per atom on average, and a compound carries its elements' errors in proportion.", "A label such as Br1 counts that element's sites, in the structure's order.", "The formation energy is relative to bcc Rb, hcp Re, solid Br₂ and Cl₂ molecules.", "Our list of phases has no other structure of this formula, so none was compared.", "Its gap is called direct or indirect in the zone of the magnetic cell, which is twice as large as the crystal's primitive cell and folds its bands.", "Without a U, the gap in r²SCAN+rVV10 of a compound with moments on an open d shell can be several times too narrow.", "With spin–orbit coupling a gap in r²SCAN+rVV10 is usually too narrow, so it needn't be nearer the real one than the gap without.", "The magnetic orders were compared without spin–orbit coupling, which is strong on Re, and can change which is lowest.", "r²SCAN+rVV10 can choose the wrong magnetic order, or give one to a crystal that really has none."], "structure": {"cell": {"a": 7.329, "c": 10.286}, "sites": [["Rb", "4b", 0, 0.5, 0], ["Re", "2a", 0, 0, 0.2488], ["Br", "2a", 0, 0, 0.493], ["Br", "8c", 0.243, 0.243, 0.2499], ["Cl", "2a", 0, 0, 0.0188]], "relaxed_in": "r²SCAN+rVV10", "before_relaxation": {"source": "a calculated one from the Alexandria database", "space_group": "I4mm", "cell": {"a": 7.602, "c": 10.681}, "sites": [["Rb", "4b", 0, 0.5, 0], ["Re", "2a", 0, 0, 0.2493], ["Br", "2a", 0, 0, 0.4866], ["Br", "8c", 0.2363, 0.2363, 0.2497], ["Cl", "2a", 0, 0, 0.0268]]}}, "values": {"formation_energy_eV_per_atom": -1.294, "energy_above_hull_meV_per_atom": 3, "cohesive_energy_eV_per_atom": 3.34, "band_gap_eV": 1.66, "gap_is_direct": false, "least_direct_gap_eV": 1.87, "density_g_per_cm3": 4.76, "volume_Å3_per_atom": 30.7, "magnetic_order": "antiferromagnetic", "kind_of_order_is_decided_in_this_method": true, "net_moment_μB_per_formula_unit": 0.0, "formation_energy_with_spin_orbit_eV_per_atom": -1.285, "band_gap_with_spin_orbit_eV": 1.48, "dimensions_of_bonding": 3, "is_polar": true, "nearest_neighbours_Å": {"Re–Cl": 2.37, "Re–Br": 2.51, "Rb–Br": 3.65}, "neighbours": {"Rb": "10 Br (8 at 3.65 and 2 at 3.67 Å) and 2 Cl at 3.67 Å [RbBr₁₀Cl₂ cuboctahedron]", "Re": "1 Cl at 2.37 Å and 5 Br (1 at 2.51 and 4 at 2.52 Å) [ReClBr₅ octahedron]", "Br1": "1 Re at 2.51 Å and 4 Rb at 3.67 Å", "Br2": "1 Re at 2.52 Å and 4 Rb at 3.65 Å", "Cl": "1 Re at 2.37 Å and 4 Rb at 3.67 Å"}, "lowest_mixture_of_other_formulas": [{"formula": "Rb2ReBr6", "space_group": "Fm-3m", "share_of_atoms": 0.833, "formation_energy_eV_per_atom": -1.222, "structure_is_by_analogy": true}, {"formula": "Rb2ReCl6", "space_group": "Fm-3m", "share_of_atoms": 0.167, "formation_energy_eV_per_atom": -1.675, "structure_is_by_analogy": true}], "energy_above_that_mixture_meV_per_atom": 3}, "notes_on_the_results": {"on_the_method": {"known_error": "On compounds with a large volume per atom in our tests, it missed measured formation enthalpies by 0.06 eV per atom and volumes by 1.7% on average. Its competing phases and elements may have used any of our builds. Put on one zero, their energies agreed within 0.13 meV per atom in nine of ten, but about one magnetic run in fifty ended in another state."}}, "run_times": {"relaxation_and_ground_state": ["The learned potential PET-MAD, first guess at the structure, which DFT may not use (9 atoms): 12 s on 4 vCPUs (Intel Xeon).", "r²SCAN+rVV10 single point, 11 runs: from 5 s (9 atoms, 3×3×3 k-mesh, light settings) to 19 s (9 atoms, 144 k-points, spin-polarised) on 4 vCPUs (AMD EPYC), summing to 2.1 min.", "r²SCAN+rVV10 single point (18 atoms, 72 k-points, spin-polarised): 15 s on 16 vCPUs (AMD EPYC).", "r²SCAN+rVV10 relaxation (9 atoms, 75 k-points, spin-polarised, 4 steps): 10 s on 16 vCPUs (AMD EPYC).", "r²SCAN+rVV10 single point with band energies, 3 runs (18 atoms, spin-polarised): from 12 s (16 k-points, bands at 11 k-points) to 34 s (72 k-points, bands at 43 k-points) on 16 vCPUs (AMD EPYC), summing to 74 s.", "r²SCAN+rVV10+SOC single point with band energies, 2 runs (18 atoms, 16 k-points): 28 s (with a search for the band edges over many further k-points) and 32 s (bands at 11 k-points) on 16 vCPUs (AMD EPYC).", "Together these used 52 vCPU-minutes."]}}